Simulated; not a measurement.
{"formula": "Ba5(BO3)3Br", "space_group": "C222_1", "property": "spin–orbit splittings at the band edges", "method": {"name": "r²SCAN with spin–orbit coupling", "program": "dft", "known_error": "In our tests on 11 semiconductors with no atom heavier than tellurium, r²SCAN's split-off energies were typically 5% under the measured ones (in Carrier and Wei, arXiv:cond-mat/0403409), while its gaps are usually too narrow, and its spin splittings have had only one test against measurement (Sakano et al., arXiv:1205.3005)."}, "notes": ["The bands, and so the gap, were made self-consistent with spin–orbit coupling, with no atom moved.", "Coordinates of k are in the reciprocal axes of the conventional cell.", "The remaining notes are on the crystal's structure and ground state.", "The gap in r²SCAN is typically 20 to 30% too narrow, by our tests."], "structure": {"cell": {"a": 10.537, "b": 14.842, "c": 8.071}, "sites": [["Ba", "4a", 0.2417, 0, 0], ["Ba", "4b", 0, 0.3599, 0.25], ["Ba", "4b", 0, 0.6385, 0.25], ["Ba", "8c", 0.1394, 0.1314, 0.4334], ["B", "4a", 0.6236, 0, 0], ["B", "8c", 0.192, 0.2091, 0.0299], ["O", "4a", 0.4913, 0, 0], ["O", "8c", 0.1201, 0.1489, 0.1198], ["O", "8c", 0.1402, 0.2914, 0.9861], ["O", "8c", 0.1829, 0.3124, 0.4878], ["O", "8c", 0.186, 0.4995, 0.8494], ["Br", "4b", 0, 0.9433, 0.25]], "relaxed_in": "r²SCAN", "starting_structure": "a calculated one from the Materials Project"}, "values": {"r²SCAN_gap_without_the_coupling_eV": 4.39, "r²SCAN_gap_with_the_coupling_eV": 4.39, "valence_top_at": "zone-boundary point k = (0, 1, 0)", "conduction_bottom_at": "Γ", "valence_spin_splitting_meV": 0, "valence_spin_splitting_coefficient_α_eV_Å": "under 0.05", "conduction_spin_splitting_meV": 0, "conduction_spin_splitting_coefficient_α_eV_Å": "under 0.05"}, "ground_state": {"method": "r²SCAN", "program": "dft", "energy_above_hull_meV_per_atom": 0, "magnetic_order": "none"}, "notes_on_the_results": {"notes": ["Without the coupling, neither edge is a threefold level that lies clear of the other bands, so no split-off energy is given.", "Spins at the valence edge: the band's two branches lie within 1 meV of each other. Near the zone-boundary point k = (0, 1, 0) they have no splitting that is linear in k, or one with a coefficient under 0.05 eV Å. The fit gives about 0.012, which is too small to be resolved here.", "Spins at the conduction edge: the band's two branches lie within 1 meV of each other. Near Γ they have no splitting that is linear in k, or one with a coefficient under 0.05 eV Å."]}, "run_times": {"this_property": ["r²SCAN+SOC single point with band energies (36 atoms, 3×3×3 k-mesh, with a search for the band edges over many further k-points): 3.5 min on 16 vCPUs (AMD EPYC)."]}}